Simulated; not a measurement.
{"what": "The passage of one Nb atom through graphene with no defect.", "series": ["Metals through graphene with no defect (the metal changes)", "Nb through openings in graphene (the opening changes)", "Nb through sheets with no defect (the sheet changes)"], "method": "Plane-wave PAW DFT in our DFT code, with a smooth cutoff about 390 eV, Gaussian smearing of 0.05 eV, a dipole correction and a search for lower electronic states at each minimum and top. Structures, and every value that names no other method, are from r²SCAN+rVV10 on a shifted 2×2 k-mesh, at its own lattice constant. The values of HSE06+rVV10, rev-vdW-DF2, RPBE are single points at those structures, and not their own minima or saddles. HSE06's rVV10 has our DFT code's own fitted damping. RPBE has no dispersion. Each value under energies includes the change that r²SCAN+rVV10 gave on a shifted 4×4 k-mesh. The periodic cell is neutral, with one guest, and the sheet free-standing, with no substrate, metal film or field. Energies are static, with no zero-point or thermal terms, and with collinear spin and no spin–orbit coupling.", "search": "The learned potential PET-MAD-S 1.6 proposed the structures: it dropped the atom on up to ten spots of each face (or of one, where they're alike) and put it at 16 random places in the sheet, all within 2.3 Å of the cell's middle, and relaxed 8 ways through, of which 1 had its minima relaxed in DFT. The minima and tops given here were then relaxed in r²SCAN+rVV10, with every atom free and the cell fixed, the tops by a climbing elastic band. The atom was also dropped on any of the usual sites that those lacked in r²SCAN+rVV10 itself. The path is the lowest over all those hops, which may be joined through copies by symmetry. Hops that looked far lower than the highest weren't climbed. No path was tried on which the atom stays behind in place of one of the sheet's, so a lower route may exist.", "lab_check": "The barriers are unchecked, as we found no measured one for a metal's passage through a known opening. Against related measurements, mostly on supported sheets or bulk crystals, r²SCAN+rVV10 missed two of our marks. Taking a top under the free atom's energy plus 0.3 eV as passable, it gave 4 of 5 reported outcomes (3 of them inferred with DFT's help), but not the only one that was blocked, Au at bilayer silica. For K on graphene it gave a binding 46% (0.46 eV) stronger, and a height just over 7% lower, than those on graphite, against marks of 25% and 7%. It met our marks on 6 bond lengths in graphene's holes (1.2% off on average; 4 are EXAFS fits of N-doped carbon powders) and on adatoms' sites and magnetism (5 of 6 right, but not Co's site).", "known_errors": "The search can miss a lower path or minimum. A second one, with other random starts and twice the effort, moved 5 of 58 random cases' barriers by over 0.1 eV: one down by 0.4 eV (53%), and four up by 8 to 14%. Another learned potential led DFT to a barrier over 0.1 eV lower in 2 of 27 (by 4 to 5%), and to such a deeper minimum in 1 of 28 (by 7% of its binding). Cells about twice as large moved 10 barriers by 0.05 eV on average (1.5% of their mean, but 45% of the smallest), and their binding energies by up to 7%, though the cases that depend most on the k-mesh weren't among them. In 4 cases VASP, on the same structures, differed by up to 0.02 eV in the barrier (at most 8%) and up to 0.13 eV in the binding energy (29% of that one).", "definitions": "A minimum counts if the guest has pulled none of the sheet's atoms from its place, or else only where no other was found. A landing is the lowest such one that an atom dropped from that side relaxed into, which can lie within the sheet, or at which the proposed paths stopped at over 0.5 Å from the middle on that side, if the way from there has the same top. A barrier is the path's top over that landing, so it leaves out the energy to get away again afterwards. The binding energy is the free atom's and the empty sheet's, less that of the deepest minimum that counts, which needn't lie on the path. A height is over the sheet's middle plane, as that lies about the atom. The solid metal is bcc Nb.", "empty_sheet": {"cell": "C72", "unstrained_lattice_constant_A": 2.455, "faces_are_alike": true, "widest_straight_channel_radius_to_the_nuclei_A": 1.42, "buckling_A": 0.02, "cell_moment_muB": {"r²SCAN+rVV10": 0.0, "HSE06+rVV10": 0.0, "rev-vdW-DF2": 0.0, "RPBE": 0.0}, "work_function_of_the_upper_face_eV": 4.26}, "free_atom_moment_muB": {"r²SCAN+rVV10": 5.0, "HSE06+rVV10": 5.0, "rev-vdW-DF2": 5.0, "RPBE": 5.0}, "outcome": "In r²SCAN+rVV10 the cell's moment is 5 μB at the upper landing and 3 at the top, so the barrier assumes that the spin changes freely on the way.", "energies": {"barrier_from_above_eV": {"r²SCAN+rVV10": 6.82, "HSE06+rVV10": 7.21, "rev-vdW-DF2": 6.21, "RPBE": 6.16}, "binding_energy_eV": {"r²SCAN+rVV10": 1.24, "HSE06+rVV10": 1.2, "rev-vdW-DF2": 1.47, "RPBE": 0.73}, "top_over_the_free_atom_eV": {"r²SCAN+rVV10": 5.57, "HSE06+rVV10": 6.01, "rev-vdW-DF2": 4.75, "RPBE": 5.43}, "deepest_minimum_over_the_solid_metal_eV": {"r²SCAN+rVV10": 5.52}, "top_over_the_solid_metal_eV": {"r²SCAN+rVV10": 12.34}}, "agreement": {"barrier_from_above": "The 4 functionals span 1.05 eV (15% of r²SCAN+rVV10's value), and agree on the sign.", "binding_energy": "The 4 functionals span 0.74 eV (60% of r²SCAN+rVV10's value), and agree on the sign.", "top_over_the_free_atom": "The 4 functionals span 1.26 eV (23% of r²SCAN+rVV10's value), and agree on the sign."}, "rates": {"about": "log₁₀ of the passages a second of an atom at the upper landing, by Arrhenius's law with an assumed, and not calculated, attempt frequency of 10¹³ per second. It leaves out getting away on the far side, and the atom's leaving by easier ways.", "at_100_C": {"r²SCAN+rVV10": -79.1, "HSE06+rVV10": -84.4, "rev-vdW-DF2": -70.9, "RPBE": -70.2, "spread_in_decades": 14.2}, "at_400_C": {"r²SCAN+rVV10": -38.1, "HSE06+rVV10": -41.0, "rev-vdW-DF2": -33.5, "RPBE": -33.1, "spread_in_decades": 7.9}}, "landing_from_above": {"height_A": 2.07, "nearest_neighbours_A": {"C": [2.37, 2.44, 2.44, 2.61, 2.61]}, "guest_hirshfeld_moment_muB": 3.7, "guest_bader_charge_e": 0.61, "largest_move_of_a_sheet_atom_A": 0.03, "cell_moment_muB": {"r²SCAN+rVV10": 4.96, "HSE06+rVV10": 5.0, "rev-vdW-DF2": 4.78, "RPBE": 4.83}, "about_the_moments": "On the finer k-mesh r²SCAN+rVV10 gives the cell 4.38 μB, so these moments, and the splitting of any levels, come partly from the coarser one.", "work_function_of_the_upper_face_eV": 3.71}, "top_of_the_path": {"height_A": -0.54, "nearest_neighbours_A": {"C": [1.96, 1.97, 2.18, 2.19, 2.35, 2.36, 2.41, 2.41]}, "guest_hirshfeld_moment_muB": 0.91, "guest_bader_charge_e": 1.73, "sheet_bonds_opened": ["C–C from 1.42 to 3.19 Å", "C–C from 1.42 to 3.27 Å"], "largest_move_of_a_sheet_atom_A": 1.76, "cell_moment_muB": {"r²SCAN+rVV10": 2.95, "HSE06+rVV10": 3.0, "rev-vdW-DF2": 2.41, "RPBE": 2.59}, "about_the_moments": "On the finer k-mesh r²SCAN+rVV10 gives the cell 2.38 μB, so these moments, and the splitting of any levels, come partly from the coarser one.", "work_function_of_the_upper_face_eV": 4.25, "energy_of_bending_the_sheet_alone_eV": 13.46}, "path": {"about": "From above to below, in r²SCAN+rVV10, without the finer mesh. Energies count from the landing from above, and the images' include the smearing's entropy.", "steps": [{"minimum_eV": 0.0, "height_A": 2.07, "nearest_neighbours_A": {"C": [2.37, 2.44, 2.44, 2.61, 2.61]}}, {"hop": "climbed", "top_eV": 6.8, "images_height_A": [2.07, 1.81, 1.55, 1.26, 0.42, -0.54, -1.43, -2.04, -2.07], "images_eV": [0.01, 0.63, 3.93, 4.23, 5.63, 6.8, 4.39, 0.07, 0.01], "images_cell_moment_muB": [5.0, 1.0, 1.0, 1.0, 1.0, 3.0, 1.0, 4.9, 5.0]}, {"minimum_eV": 0.0, "height_A": -2.07, "nearest_neighbours_A": {"C": [2.37, 2.44, 2.44, 2.61, 2.61]}}]}, "structures": {"about": "Cartesian positions in Å, from r²SCAN+rVV10, of the guest and of 24 of the sheet's atoms about its way.", "cell": [[14.728, 0.0, 0.0], [-7.364, 12.755, 0.0], [0.0, 0.0, 14.0]], "empty": ["C 0.00 1.42 0.00", "C 1.23 0.71 0.01", "C -1.23 3.54 0.00", "C 0.00 2.83 0.00", "C 2.45 -2.83 0.00", "C 1.23 -0.71 0.01", "C 2.45 -1.42 0.01", "C 2.45 1.42 0.01", "C 3.68 0.71 0.01", "C 1.23 3.54 0.00", "C 2.45 2.83 0.01", "C 3.68 -0.71 0.01", "C -3.68 0.71 0.00", "C -2.45 -2.83 0.00", "C -1.23 -3.54 0.00", "C -3.68 -0.71 0.00", "C -2.45 -1.42 0.00", "C -2.45 1.42 0.00", "C -1.23 0.71 0.00", "C -2.45 2.83 -0.01", "C 0.00 -2.83 0.01", "C 1.23 -3.54 0.00", "C -1.23 -0.71 0.00", "C 0.00 -1.42 0.01"], "landing_from_above": ["Nb 0.01 -0.28 2.07", "C 0.00 1.43 0.00", "C 1.24 0.72 0.00", "C -1.23 3.55 -0.01", "C 0.00 2.85 -0.01", "C 2.46 -2.84 0.00", "C 1.24 -0.71 0.01", "C 2.47 -1.42 0.01", "C 2.46 1.42 0.00", "C 3.69 0.71 0.00", "C 1.23 3.55 -0.01", "C 2.46 2.84 0.00", "C 3.69 -0.71 0.00", "C -3.69 0.71 0.01", "C -2.46 -2.84 0.01", "C -1.23 -3.55 0.01", "C -3.69 -0.71 0.02", "C -2.47 -1.42 0.03", "C -2.46 1.42 0.00", "C -1.24 0.72 0.00", "C -2.46 2.84 0.00", "C 0.00 -2.85 0.01", "C 1.23 -3.55 0.00", "C -1.24 -0.71 0.02", "C 0.00 -1.43 0.00"], "top_of_the_path": ["Nb 0.44 -0.79 -0.21", "C 0.02 1.46 -0.78", "C 1.33 0.85 -0.81", "C -1.23 3.56 -0.40", "C -0.01 2.86 -0.49", "C 2.50 -2.90 0.55", "C 1.42 -1.12 1.70", "C 2.52 -1.48 0.80", "C 2.48 1.47 -0.31", "C 3.65 0.72 0.07", "C 1.23 3.57 -0.34", "C 2.47 2.88 -0.24", "C 3.65 -0.69 0.35", "C -3.71 0.72 -0.34", "C -2.44 -2.81 0.04", "C -1.23 -3.51 0.36", "C -3.73 -0.70 -0.26", "C -2.51 -1.41 -0.35", "C -2.48 1.44 -0.49", "C -1.29 0.71 -0.79", "C -2.47 2.85 -0.39", "C 0.02 -2.92 0.83", "C 1.27 -3.61 0.54", "C -1.42 -0.72 -0.87", "C 0.27 -1.81 1.71"]}, "run_times": ["relaxation with r²SCAN+rVV10 in our DFT code (2 atoms): 4 s on 8 vCPUs (AMD EPYC).", "starting structures, relaxed by the learned potential PET-MAD-S 1.6 (72 atoms): 62 s on 4 vCPUs (AMD EPYC).", "r²SCAN+rVV10 relaxations in our DFT code, with searches for lower electronic states, 6 runs (72 to 73 atoms): 69 to 506 s each on 16 vCPUs (AMD EPYC).", "a search for resting places and paths, by the learned potential PET-MAD-S 1.6 (73 atoms): 771 s on 8 vCPUs (AMD EPYC).", "r²SCAN+rVV10 climbing elastic band in our DFT code, with a search for lower electronic states at its top (73 atoms): 1,601 s on 16 vCPUs (AMD EPYC).", "single points in our DFT code, with searches for lower electronic states, by r²SCAN+rVV10, rev-vdW-DF2, RPBE, 4 runs (1 to 73 atoms): 84 to 499 s each on 16 vCPUs (AMD EPYC).", "HSE06+rVV10 single point in our DFT code, started from r²SCAN+rVV10's, with searches for lower electronic states, 3 runs (1 to 73 atoms): 17 to 33 s each on one H200.", "single points in our DFT code, with searches for lower electronic states, by r²SCAN+rVV10 (72 atoms): 178 s on 16 vCPUs (AMD EPYC).", "HSE06+rVV10 single point in our DFT code, started from r²SCAN+rVV10's, with searches for lower electronic states (72 atoms): 30 s on one H100.", "r²SCAN+rVV10 relaxation of the solid metal in our DFT code (1 atoms): 16 s on 8 vCPUs (AMD EPYC)."]}